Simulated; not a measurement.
{"series": "Capture at the levels of Y_Si in α-quartz SiO₂", "what_changes": "the charge", "about": "These values are gathered from the members' own records, and the series may have further members that aren't given here. A pair of members is compared in the methods that have both. The methods disagree on it if two put it in opposite orders, each by more than any stated margin, and it's otherwise too close to tell if one is within that margin. Signs are counted likewise. A percentage is null where the mean size is within the margin. Agreement between methods doesn't show that they're right.", "quantities": [{"quantity": "the level above the valence band, in eV", "methods_and_checks": ["DFT, in supercells of 120 to 224 sites, with the screened hybrid HSE06, r²SCAN with 1/ε∞ of exact exchange (DD-r²SCAN), the middle-range hybrid HISS and plain r²SCAN. Each has its own band edges and its own curves, along the line between the two charges' minima. A small v is a vacancy. HSE06's levels passed their lab check, missing 55 measured ones, mostly in Si, Ge and GaN, by 0.13 eV on average (10% of the gap), while HISS's and r²SCAN's failed it. HSE06's differences within a host missed by 0.14 eV, nearly their own mean size, its only three in oxides were about 0.4 eV too shallow, and no gate oxide or silicon nitride was checked."], "members": [{"member": "(+1/0)", "note": "Its own record has further notes. In Y_Si(+1), Y has left its site. In Y_Si(0), Y has left its site.", "HSE06": 1.04, "DD-r²SCAN": 2.88, "HISS": 1.73, "r²SCAN": 0.23}, {"member": "(0/-1)", "note": "Its own record has further notes. In Y_Si(0), Y has left its site.", "HSE06": 1.57, "DD-r²SCAN": 3.43, "HISS": 2.28}], "agreement": {"margin": 0.03, "all methods": {"on_each_member's_sign": {"agree": 2, "disagree": 0}, "on_each_pair's_order": {"disagree": 0}}, "DD-r²SCAN against HSE06": {"on_each_member's_sign": {"agree": 2, "disagree": 0}, "on_each_pair's_order": {"disagree": 0}, "mean_difference": 1.85, "mean_absolute_difference_as_percent_of_the_mean_size": 141.8, "mean_absolute_difference_in_changes_between_members_as_percent_of_their_mean_size": 3.8}, "HISS against HSE06": {"on_each_member's_sign": {"agree": 2, "disagree": 0}, "on_each_pair's_order": {"disagree": 0}, "mean_difference": 0.7, "mean_absolute_difference_as_percent_of_the_mean_size": 53.6, "mean_absolute_difference_in_changes_between_members_as_percent_of_their_mean_size": 3.8}}}, {"quantity": "the mean of the two charges' relaxation energies, in eV", "methods_and_checks": ["DFT, in supercells of 120 to 224 sites, with the screened hybrid HSE06, r²SCAN with 1/ε∞ of exact exchange (DD-r²SCAN), the middle-range hybrid HISS and plain r²SCAN. Each has its own band edges and its own curves, along the line between the two charges' minima. A small v is a vacancy. These missed their lab check: 20 in HSE06, mostly in GaN, were too large by 0.17 eV on average (53% of their mean), as an offset and not a factor, though changes within a host were good to 28%."], "members": [{"member": "(+1/0)", "note": "Its own record has further notes. In Y_Si(+1), Y has left its site. In Y_Si(0), Y has left its site. r²SCAN's rests on an extended curve.", "HSE06": 1.5, "DD-r²SCAN": 1.89, "HISS": 1.83}, {"member": "(0/-1)", "note": "Its own record has further notes. In Y_Si(0), Y has left its site.", "HSE06": 1.81, "DD-r²SCAN": 2.38, "HISS": 2.26}]}, {"quantity": "the classical barrier to capturing a hole, in eV, where the level is in the gap and the curves give one under 2.5", "methods_and_checks": ["DFT, in supercells of 120 to 224 sites, with the screened hybrid HSE06, r²SCAN with 1/ε∞ of exact exchange (DD-r²SCAN), the middle-range hybrid HISS and plain r²SCAN. Each has its own band edges and its own curves, along the line between the two charges' minima. A small v is a vacancy. These missed their lab check: half of 16 in HSE06 were 0.12 to 2.3 eV where the measured activation energy is under 0.09, so a high one doesn't show that the real capture is slow."], "members": [{"member": "(+1/0)", "note": "Its own record has further notes. In Y_Si(+1), Y has left its site. In Y_Si(0), Y has left its site. HSE06's, DD-r²SCAN's and r²SCAN's rest on an extended curve.", "HSE06": 0.02, "HISS": 0.0}, {"member": "(0/-1)", "note": "Its own record has further notes. In Y_Si(0), Y has left its site. HSE06's is not found, as the level stops moving. DD-r²SCAN's and HISS's rest on an extended curve. In HSE06 the carrier moves to other atoms on the way to the valence band, and the curves follow it."}]}]}